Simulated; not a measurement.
{"formula": "NiCr2O4", "space_group": "Ima2", "property": "pair of antisites", "of": {"defect": "Cr and Ni on each other's sites", "charge": 0}, "method": {"name": "r²SCAN+U (U = 2.4 eV on Ni and 1 eV on Cr) supercell, relaxed in a fixed cell", "program": "dft", "known_error": "It wasn't checked against measurement; in our tests larger cells changed it by up to 0.52 eV, and may change it by more where the two atoms aren't neighbours or leave their sites."}, "notes": ["Two nearby atoms of unlike elements, from among Cr and Ni, were exchanged in an antiferromagnetic supercell of 112 atoms that repeats every 11.7 Å, and all atoms were relaxed in the fixed cell.", "Only the neutral defect was calculated, though in a crystal with a gap a charged one may cost less.", "An element's sites are numbered in the order in which the structure lists them.", "The remaining notes are on the crystal's structure and ground state.", "In our tests on oxides, the gap in r²SCAN with a U missed measured ones by 0.5 eV on average, and was about as often too wide as too narrow.", "r²SCAN+U can choose the wrong magnetic order, or give one to a crystal that really has none.", "With a U, an order of the d orbitals can distort a crystal far more than it really does."], "caution": "Some of these results are doubtful; see the notes after them.", "structure": {"cell": {"a": 6.063, "b": 8.172, "c": 5.83}, "sites": [["Ni", "4b", 0.25, 0.1336, 0], ["Cr", "4a", 0, 0, 0.4994], ["Cr", "4b", 0.25, 0.7484, 0.2444], ["O", "4b", 0.25, 0.5045, 0.224], ["O", "4b", 0.25, 0.5085, 0.7734], ["O", "8c", 0.0291, 0.7428, 0.9958]], "relaxed_in": "r²SCAN+U (U = 2.4 eV on Ni and 1 eV on Cr)", "starting_structure": "a measured one from the Crystallography Open Database"}, "values": {"energy_to_exchange_two_nearby_atoms_eV": 1.42}, "ground_state": {"method": "r²SCAN+U", "program": "dft", "energy_above_hull_meV_per_atom": 22, "magnetic_order": "antiferromagnetic", "kind_of_order_is_decided_in_this_method": false}, "notes_on_the_results": {"notes": ["The cheapest pair is Cr1–Ni (3.46 Å), whose exchange takes 1.42 eV.", "The mean distance to the atoms that were nearest to each site goes from 2.00 to 2.08 Å with Ni on Cr1's site (6 O) and from 1.97 to 1.91 Å with Cr on Ni's site (4 O).", "The exchanged atoms' moments: Ni −1.7 μB, against −1.7 on its own site; Cr +2.3 μB, against +2.4 on its own site. Each is counted in a sphere whose size follows the atom's shortest bond, so part of a change can come from that. The crystal's gap in r²SCAN+U is 2.33 eV, and the swap leaves 2.0 empty states in it, about 1.7 eV above the valence band. Its filled levels lie up to about 0.1 eV above the valence band.", "With a U, electrons can settle in several states. Those beside the swap weren't fully searched, and no start moved an electron between atoms, so a lower state may have been missed.", "A learned potential (PET-OMat) gave DFT its first guesses, and found no other low minimum by pushing the atoms around this pair, leaving aside any in which it goes back. Also relaxed: Cr1–Ni (3.36 Å), 0.03 eV higher; Cr2–Ni (3.46 Å), 0.07 eV higher; another Cr2–Ni (3.46 Å), 0.09 eV higher; Cr2–Ni (3.51 Å), 0.11 eV higher; Cr2–Ni (3.49 Å), 0.13 eV higher.", "The remaining notes are on the crystal's structure and ground state.", "The crystal's structure is within 0.1 Å of space group Imma.", "The crystal's relaxation began in space group I4_1/amd with 14 atoms in the primitive cell, and didn't keep that symmetry.", "The magnetic order is undecided, since the lowest states are too close to rank with confidence.", "In rougher runs, whose k-points may differ, another magnetic order lies only 0.6 meV per Ni or Cr atom above the one that is given, and has a gap in r²SCAN+U that is about 0.5 eV narrower."]}, "run_times": {"this_property": ["The learned potential PET-OMat, relaxations of a supercell with an antisite pair (112 atoms, 6 defect positions): 70 s on 16 vCPUs (AMD EPYC).", "r²SCAN+U relaxation in a fixed cell, 10 runs (112 atoms, 8 k-points, spin-polarised): from 3.8 min to 4.5 min (both of those: 5 steps) on 16 vCPUs (AMD EPYC), summing to 42 min.", "r²SCAN+U single point, 20 runs (spin-polarised): from 16 s (28 atoms, 32 k-points) to 3.4 min (112 atoms, 8 k-points) on 16 vCPUs (AMD EPYC), summing to 53 min.", "Together these used 26 vCPU-hours.", "Its runs, timed or not, include those on the perfect crystal."]}}